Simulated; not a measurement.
{"formula": "NiAsSe", "space_group": "P2_1/c", "property": "band gap", "method": {"name": "HSE06, without phonons or spin–orbit coupling", "program": "dft", "known_error": "In our tests HSE06 and r²SCAN disagreed on which magnets are half-metals, as on Co₂MnSi and Co₂FeSi, and we have no test of one spin's gap against measurement."}, "notes": ["HSE06 exaggerates a metal's splitting of the spins, and can make a half-metal of one that really has no such gap, or no moments.", "The calculation keeps the crystal's symmetry, so it could miss a gap that needs orbitals or charges to order, or atoms to pair."], "caution": "Some of these results are doubtful; see the notes after them.", "values": {"band_gap_eV": 0.0, "gap_of_one_spin_eV": 1.08, "sizes_of_the_largest_moments_within_atomic_spheres_μB": {"Ni": 1.02}}, "structure": {"cell": {"a": 6.059, "b": 5.827, "c": 6.032, "beta": 105.04}, "sites": [["Ni", "4e", 0.2475, 0.0042, 0.2526], ["As", "4e", 0.1393, 0.1278, 0.8603], ["Se", "4e", 0.3501, 0.625, 0.1536]], "relaxed_in": "r²SCAN", "starting_structure": "a calculated one from the Alexandria database"}, "ground_state": {"method": "r²SCAN", "program": "dft", "energy_above_hull_meV_per_atom": 0, "band_gap_eV": 0.0, "magnetic_order": "ferromagnetic", "kind_of_order_is_decided_in_this_method": false}, "notes_on_the_results": {"notes": ["It is a half-metal in HSE06: the minority spin has a gap of 1.08 eV, with the Fermi level about 0.7 eV above the gap's lower edge.", "The moments change markedly in HSE06: one on Ni is 1.02 μB, against 0.14 μB in r²SCAN.", "In r²SCAN it isn't a half-metal.", "HSE06's run for the gap ends with other moments than the ground state's: the net moment per formula unit goes from 0.17 to 1.00 μB and the moment on one Ni goes from 0.14 to 1.02 μB.", "The remaining notes are on the crystal's structure and ground state.", "The magnetic order is undecided, since the lowest states are too close to rank with confidence. DFT often gives a metal weak moments that the real one lacks, so this one's may not be real."]}, "run_times": {"this_property": ["HSE06 single point with band energies, 2 runs (12 atoms, 80 k-points, bands at 11 k-points, spin-polarised): 3.6 to 4.7 min each on 16 vCPUs (Intel Xeon).", "PBEsol+U single point, 6 runs (12 atoms, 18 k-points, spin-polarised): 12 to 21 s each on 4 vCPUs (Intel Xeon), summing to 98 s.", "PBEsol+U search for the lowest filling of the orbitals (12 atoms, 18 k-points, spin-polarised, light settings): 2.5 min on 4 vCPUs (Intel Xeon).", "Together these used 2.5 vCPU-hours."]}}